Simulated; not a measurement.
{"formula": "La5Y7", "space_group": "C2/m", "property": "orbital make-up of the electronic states", "method": {"name": "r²SCAN, with Löwdin's projections of the states", "program": "our DFT code", "known_error": "In our tests on 61 crystals, our DFT code and VASP agreed within 0.05 eV on a centre and 1 point on a share nine times in ten, but another choice of orbitals often changes a share by 10 to 60% of itself, and typically moves a centre by 0.1 eV, or by 0.3 for an early metal's d and 0.7 for a metal's p."}, "notes": ["Our DFT code projects the states on free atoms' orbitals, made orthogonal by Löwdin's method, and our own script averages over energy, so counts and shares are approximate.", "A shell's centre is the mean energy of the middle 80% of its filled states, over all its element's atoms, and its marks are the means around their 10% and 90% points. Its count includes its share of the bonds, so a formally empty shell has one too.", "Energies are from the Fermi level, and states are counted down to −12 eV, or −17 for La 5d and Y 4d. A shell may have gaps between its marks, so its centre is a mean and needn't be a level. Weight in a distant band can pull a mark far out, and the centre too.", "Densities of states are of both spins, and are converged to about 5%, except beside narrow peaks and in dips. Those at the Fermi level are averaged over about 0.1 eV, so beside a steep edge they take in its tail.", "The rest of the states lies in shells that aren't named, such as most elements' outer s, or in no orbital, as between the atoms. Most metals' empty p shells aren't projected on, so their neighbours' counts and shares take in part of that weight.", "The d shells of La and Y are wide enough to take in part of the neighbours' states, so their weight in the filled states and at the Fermi level can be too high.", "The f shell of La is empty in the free atom, so its count is mixed in from other states, and its weight in the filled states and at the Fermi level depends much on the projection.", "The remaining notes are on the crystal's structure and ground state.", "r²SCAN can give a metal moments that are too large, or that the real one lacks, and can choose the wrong order."], "values": {"filled_shells": {"La 5d": {"electrons_per_atom": 2.5, "centre_eV": -0.98, "lower_mark_eV": -2.0, "upper_mark_eV": -0.2}, "La 4f": {"electrons_per_atom": 0.1, "centre_eV": -0.59, "lower_mark_eV": -1.4, "upper_mark_eV": -0.1}, "Y 4d": {"electrons_per_atom": 1.9, "centre_eV": -0.87, "lower_mark_eV": -1.8, "upper_mark_eV": -0.2}}, "states_at_the_fermi_level_per_eV_per_atom": 1.08, "mean_states_per_eV_per_atom_in_ranges_from_the_fermi_level": {"−1.5 to 0 eV": 1.35, "−0.3 to 0 eV": 1.15, "0 to 0.3 eV": 1.13, "0 to 1.5 eV": 1.53}, "shares_at_the_fermi_level_percent": {"Y 4d": 52, "La 5d": 34, "La 4f": 4, "the rest": 10}, "states_at_the_fermi_level_per_eV_per_atom_of_its_element": {"La 5d": 0.88, "La 4f": 0.12, "Y 4d": 0.96}}, "structure": {"cell": {"a": 19.257, "b": 3.707, "c": 13.507, "beta": 118.34}, "sites": [["La", "2a", 0, 0, 0], ["La", "4i", 0.1649, 0, 0.4963], ["La", "4i", 0.3058, 0, 0.2506], ["Y", "2d", 0, 0.5, 0.5], ["Y", "4i", 0.0263, 0, 0.7505], ["Y", "4i", 0.3341, 0, 0.0038], ["Y", "4i", 0.3628, 0, 0.7526]], "relaxed_in": "r²SCAN", "starting_structure": "a calculated one from the Alexandria database"}, "ground_state": {"method": "r²SCAN", "program": "our DFT code", "energy_above_hull_meV_per_atom": 13, "magnetic_order": "antiferromagnetic"}, "notes_on_the_results": {"notes": ["Within 1.5 eV of the Fermi level the density of states, per eV and atom and averaged over about 0.1 eV, is highest (2.04) at +1.05 eV. Within 1.5 eV of the Fermi level it is lowest (1.05) at the lower end of that range."]}, "run_times": {"this_property": ["Our DFT code, r²SCAN single point with density of states, with its SCF unconverged (12 atoms, 10×10×10 k-mesh, 18×18×18 k-mesh for the density of states, spin-polarised): 77 min on 16 vCPUs (AMD EPYC).", "Our DFT code, r²SCAN single point with density of states (12 atoms, 10×10×10 k-mesh, 18×18×18 k-mesh for the density of states, spin-polarised): 2.0 h on 32 vCPUs (Intel Xeon).", "Together these used 85 vCPU-hours."]}}